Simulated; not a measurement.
{"title": "The resistivity that dilute C adds to CoSi", "method": "Plane-wave PAW DFT in our DFT code, at 570 eV with a Fermi–Dirac smearing of 0.1 eV. In a small cell of 64 sites, r²SCAN relaxed each defect from one or more shaken starts with no symmetry, and the lowest end was searched for lower electronic and magnetic states in each functional but LAK, which is run without spin, and only where r²SCAN finds no moment. A moment that gains under 0.01 eV is dropped. That form, and up to two within 0.2 eV of it, were then relaxed with their symmetry held in a large cell of 216 sites at the crystal's own lattice, which chose between them. The resistivity is that of a lone defect in the infinite metal, to all orders in the large cell's self-consistent potential (on 5×5×5 k-points), and is averaged over its equivalent sites and orientations. One at.% is one defect for each 100 of the crystal's atoms. The final runs, which give the resistivities, moments and energies (but for those of the next lowest ends), have a smearing of 0.03 eV instead, unless a doubt says otherwise. They start from the structures and moments that were found with 0.1 eV, and have no spin where there were no moments. PBEsol, RPBE and LAK take the same structure, scaled to their own volume of the crystal. It's the cold, dilute limit, with no phonons, clusters or Kondo effect, and with no spin–orbit coupling unless that is named.", "our tests": "In our r²SCAN tests on about ten symmetric defects in six good metals, a denser mesh or a smearing of 0.04 eV changed the resistivity by at most 2%, and a cell of half the size by at most 4% (or 5% for one very weak scatterer). On 28 impurities' places, about twice as many fresh starts of the same kinds found nothing lower by more than about 0.01 eV, but other kinds of start often did. The functionals' spread is no bound on the error. In the cases that have a smearing of 0.03 eV and a denser mesh, one or three fewer divisions changed about 1,000 resistivities with no moment by a median 0.1%, and none by over 10%. Of those with a moment, they changed 2 of 164 in compounds by over 10%, and 8 of 57 in elements. In nonmagnetic hosts they changed the cells' moments by a median 6%, and about one in six by over 20%. The lab check had a smearing of 0.1 eV. Every guest between the sites also had a separate search, which began with it in a host atom's place. That found a lower form for about one in twelve, all in compounds, and their records give that form or tell of it. About half of all the guests between the sites also had a wider search in VASP, which led to a form lower than ours for about 4% of them, so some of the rest probably have one too. Where H, B, C, N, O, F, P, S, Cl or Ar stands for a host atom, it was also searched from farther off that site. That found a lower form or pair at about one site in five, as their records say. Other guests had that search only in a few roomy hosts. About 600 of the searched sites also had a wider search in VASP, which led to a still lower form or pair at about 4% of them, so some of the rest probably have one too.", "lab check": "This method passed its lab check on elemental metals. The main method differed from the measured residual resistivities of 67 solutes and vacancies, in 12 elemental metals, by 30% on average, where our limit for passing is 35%. The 6 vacancies were off by a factor of 1.6 on average (5 too high), and the 12 solutes in cobalt by a factor of 1.6 on average (11 too low). The worst was a magnetic solute, too low by a factor of 4.9 in r²SCAN, but within a quarter in three other functionals. The main method differed from 6 less certain values, among them Ru's only two, by a factor of 2.3 on average. We found no measurement for Rh, Ir or a compound.", "host": {"formula": "CoSi", "structure": "B20", "space group": "P2_13 (198)", "a, b and c in r²SCAN, Å": [4.383, 4.383, 4.383]}, "defects": [{"defect": "C between the sites", "the added resistivity in the dilute limit, in µΩ·cm per at.%, as a mean over directions": {"r²SCAN": 400.0, "PBEsol": 369.0, "RPBE": 362.0, "LAK": 446.0}, "the methods' range, as % of their mean": 21, "that resistivity from the small cell, in r²SCAN": {"relaxed": 558.0}, "the relaxed defect, in r²SCAN": {"nearest atoms' distances from it, Å (and those of their sites in the perfect crystal)": ["1 Si at 1.74 (1.27)", "1 Si at 1.77 (1.54)", "1 Co at 1.81 (1.53)", "1 Co at 1.95 (1.89)", "1 Co at 2.01 (2.09)"], "largest move of a host atom, Å": 0.48, "swelling of the crystal at a fixed number of sites, Å³, from the stress": 11.2, "Bader charge, e": -2.05, "host atoms' median Bader charges, e": {"Co": -0.53, "Si": 0.53}}, "search": {"starts": 7, "of which ended in this form": 3, "next lowest ends, in r²SCAN": [{"eV higher, in the large cell": 0.06, "nearest atoms": {"Co": 3, "Si": 3}, "shortest distance, Å": 1.85}]}, "doubts": ["Some of these results are doubtful; see the notes after them."], "notes_on_the_results": {"doubts": ["Defects add very much in this crystal, as they do in semimetals. The value is only the slope at vanishing concentration, with the pure, cold crystal's Fermi level. A whole at.% would shift and blur the bands, and may add far less, as it may at room temperature.", "The small cell's value is 40% higher, so the large one's may not have converged.", "In r²SCAN, PBEsol, RPBE and LAK the program warns that the defect's disturbance fills the supercell."]}}, {"defect": "C bound to a vacancy on the Co site", "the added resistivity in the dilute limit, in µΩ·cm per at.%, as a mean over directions": {"r²SCAN": 1930.0, "PBEsol": 1580.0, "RPBE": 1560.0, "LAK": 2390.0}, "the methods' range, as % of their mean": 45, "that resistivity from the small cell, in r²SCAN": {"relaxed": 2080.0, "with the host's atoms left on their sites": 2180.0}, "the relaxed defect, in r²SCAN": {"nearest atoms' distances from it, Å (and those of their sites in the perfect crystal)": ["1 Co at 1.88 (1.66)", "1 Si at 1.92 (1.89)", "1 Si at 2.00 (2.01)", "1 Co at 2.03 (2.18)", "1 Si at 2.13 (2.20)", "1 Si at 2.22 (2.32)"], "largest move of a host atom, Å": 0.24, "distance from the site's middle, Å": 1.09, "swelling of the crystal at a fixed number of sites, Å³, from the stress": 1.3, "Bader charge, e": -2.06, "host atoms' median Bader charges, e": {"Co": -0.52, "Si": 0.52}}, "search": {"starts": 7, "of which ended in this form": 3, "next lowest ends, in r²SCAN": [{"eV higher, in the small cell": 0.39, "nearest atoms": {"Si": 4, "Co": 2}, "shortest distance, Å": 1.9}, {"eV higher, in the small cell": 0.43, "nearest atoms": {"Si": 4, "Co": 2}, "shortest distance, Å": 1.81}, {"eV higher, in the small cell": 1.26, "nearest atoms": {"Si": 4, "Co": 2}, "shortest distance, Å": 1.9}]}, "doubts": ["Some of these results are doubtful; see the notes after them."], "notes_on_the_results": {"doubts": ["Defects add very much in this crystal, as they do in semimetals. The value is only the slope at vanishing concentration, with the pure, cold crystal's Fermi level. A whole at.% would shift and blur the bands, and may add far less, as it may at room temperature.", "In r²SCAN, PBEsol, RPBE and LAK the program warns that the defect's disturbance fills the supercell."]}}, {"defect": "C on the Si site", "the added resistivity in the dilute limit, in µΩ·cm per at.%, as a mean over directions": {"r²SCAN": 85.3, "PBEsol": 75.9, "RPBE": 79.6, "LAK": 95.3}, "the methods' range, as % of their mean": 23, "that resistivity from the small cell, in r²SCAN": {"relaxed": 65.5, "with the host's atoms left on their sites": 19.6}, "the relaxed defect, in r²SCAN": {"nearest atoms' distances from it, Å (and those of their sites in the perfect crystal)": ["3 Co at 2.01 (2.16)", "1 Co at 2.07 (2.51)"], "largest move of a host atom, Å": 0.43, "distance from the site's middle, Å": 0.21, "swelling of the crystal at a fixed number of sites, Å³, from the stress": -2.8, "Bader charge, e": -0.76, "host atoms' median Bader charges, e": {"Co": -0.52, "Si": 0.52}}, "search": {"starts": 7, "of which ended in this form": 5, "next lowest ends, in r²SCAN": [{"eV higher, in the large cell": 0.07, "nearest atoms": {"Co": 4}, "shortest distance, Å": 1.86}, {"eV higher, in the small cell": 1.06, "nearest atoms": {"Co": 4, "Si": 1}, "shortest distance, Å": 1.72}]}, "doubts": ["Some of these results are doubtful; see the notes after them."], "notes_on_the_results": {"doubts": ["Defects add very much in this crystal, as they do in semimetals. The value is only the slope at vanishing concentration, with the pure, cold crystal's Fermi level. A whole at.% would shift and blur the bands, and may add far less, as it may at room temperature.", "The small cell's value is 23% lower, so the large one's may not have converged."]}}], "where it sits": {"about": "Each place's energy over the lowest one's, in eV, with any host atom that it replaces returned to the crystal. Vibrations are left out, and this doesn't say how much dissolves. The energies depend on the host's chemical potentials, and are given at the two outer bounds, where one of its own point defects costs nothing. A compound that forms a second phase first can stop an eV or more short of either. A functional is left out if those defects lack it, or if in it they would form by themselves. A place that is lowest at both bounds is lowest at any composition, and otherwise these don't settle it.", "at the bound that is rich in Co": {"between the sites": {"r²SCAN": 1.7, "PBEsol": 2.05, "RPBE": 1.63}, "bound to a vacancy on the Co site": {"r²SCAN": 2.67, "PBEsol": 3.22, "RPBE": 2.78}, "on the Si site": {"r²SCAN": 0.0, "PBEsol": 0.0, "RPBE": 0.0}}, "at the bound that is rich in Si": {"between the sites": {"r²SCAN": 0.65, "PBEsol": 0.83, "RPBE": 0.54}, "bound to a vacancy on the Co site": {"r²SCAN": 0.0, "PBEsol": 0.0, "RPBE": 0.0}, "on the Si site": {"r²SCAN": 0.58, "PBEsol": 0.79, "RPBE": 0.59}}, "halfway between those": {"between the sites": {"r²SCAN": 0.88, "PBEsol": 1.05, "RPBE": 0.79}, "bound to a vacancy on the Co site": {"r²SCAN": 1.05, "PBEsol": 1.21, "RPBE": 1.1}, "on the Si site": {"r²SCAN": 0.0, "PBEsol": 0.0, "RPBE": 0.0}}}, "series": ["The resistivity of C between the sites in conductors for wiring (those whose own defects typically add over 60 µΩ·cm per at.%)", "The resistivity of foreign atoms between the sites of CoSi", "The resistivity of C in place of an atom in conductors for wiring (those whose own defects typically add over 60 µΩ·cm per at.%)", "The resistivity of foreign atoms on the Co site of CoSi", "The resistivity of foreign atoms on the Si site of CoSi"], "structures, in r²SCAN": {"crystal": {"primitive vectors, Å": [[4.3829, 0.0, 0.0], [0.0, 4.3829, 0.0], [0.0, 0.0, 4.3829]], "atoms, Å": ["Co 0.6382 0.6382 0.6382", "Co 1.5533 3.7447 2.8296", "Co 3.7447 2.8296 1.5533", "Co 2.8296 1.5533 3.7447", "Si 3.6974 3.6974 3.6974", "Si 2.877 0.6855 1.5059", "Si 0.6855 1.5059 2.877", "Si 1.5059 2.877 0.6855"], "supercell, in primitive vectors": [[3, 0, 0], [0, 3, 0], [0, 0, 3]]}, "C between the sites": {"place in the crystal, Å": [-0.093, 2.834, 2.982], "nearest atoms, from there": ["C 0 0 0", "Si -0.872 1.077 1.045", "Si 0.929 -1.5 -0.17", "Co -0.675 -0.053 -1.674", "Co 1.71 0.928 -0.129", "Co -1.406 -1.248 0.714", "Si 1.608 0.05 2.121", "Si 1.624 0.039 -2.337", "Co -2.792 0.919 -0.167", "Si -1.436 2.22 -1.505", "Si -1.433 -2.212 -1.548", "Co -0.572 0.013 3.025", "Co 0.744 -2.216 2.047", "Si 0.778 3.053 -0.09", "Co 0.753 2.237 2.106", "Co 0.726 2.163 -2.338", "Co 0.75 -2.198 -2.361", "Co 2.96 -1.299 0.78", "Si -2.821 0.017 2.111", "Co -1.485 3.146 0.76", "Si -0.578 -3.531 0.704", "Si -2.847 0.044 -2.355", "Si -3.605 -1.327 -0.122", "Si -1.402 -2.144 2.91", "Si -0.605 0.886 -3.737", "Co 1.686 -3.549 -0.157", "Si 3.817 0.854 0.726"]}, "C bound to a vacancy on the Co site": {"place in the crystal, Å": [0.638, 0.638, 0.638], "nearest atoms, from there": ["C 0.11 -0.512 0.953", "Si -2.031 0.074 0.832", "Si -1.275 -1.255 -1.343", "Si 0.873 -2.079 -0.026", "Si 0.012 0.838 -2.113", "Si 2.17 0.017 0.839", "Si 0.008 0.878 2.268", "Si 0.842 2.3 0.003", "Co -1.164 -2.092 0.929", "Co -2.166 0.904 -1.261", "Co 2.148 0.935 -1.277", "Co 0.904 -1.265 -2.208", "Co -1.292 2.26 0.892", "Co 0.963 -1.45 2.343", "Si 3.04 -1.304 -1.326", "Si -1.32 3.063 -1.328", "Si -1.343 -1.344 3.146", "Co 3.059 -2.174 0.898", "Co 3.071 2.161 0.9", "Co 2.165 0.88 3.074", "Co 0.893 3.082 2.17", "Co -2.176 0.91 3.083", "Co 0.913 3.121 -2.208", "Si -3.497 -2.119 0.047", "Si 0.045 -3.519 -2.155", "Si -2.15 0.05 -3.532", "Si 2.236 0.06 -3.519"]}, "C on the Si site": {"place in the crystal, Å": [3.697, 3.697, 3.697], "nearest atoms, from there": ["C -0.124 -0.124 -0.124", "Co 1.073 1.073 1.073", "Co -2.004 0.058 -0.806", "Co 0.058 -0.806 -2.004", "Co -0.806 -2.004 0.058", "Co 0.043 -0.901 2.291", "Co -0.901 2.291 0.043", "Co 2.291 0.043 -0.901", "Si -0.855 1.354 2.185", "Si 2.185 -0.855 1.354", "Si 1.354 2.185 -0.855", "Si -2.195 -0.821 1.418", "Si -0.821 1.418 -2.195", "Si 1.418 -2.195 -0.821", "Co -3.06 1.315 1.322", "Co 1.322 -3.06 1.315", "Co 1.315 1.322 -3.06", "Si -0.803 -2.983 -2.17", "Si -2.983 -2.17 -0.803", "Si -2.17 -0.803 -2.983", "Si -0.821 -3.004 2.188", "Si -3.004 2.188 -0.821", "Si 2.188 -0.821 -3.004", "Co 0.059 3.484 2.223", "Co 2.223 0.059 3.484", "Co 3.484 2.223 0.059"]}}, "run_times": ["r²SCAN relaxation of the perfect crystal in our DFT code (8 atoms): 13 s on 8 vCPUs (AMD EPYC).", "r²SCAN relaxations from several starts, without symmetry, in our DFT code, 3 runs (64 to 65 atoms): 780 to 1,433 s each on 16 vCPUs (AMD EPYC).", "r²SCAN relaxation in our DFT code, 5 runs (216 to 217 atoms): 304 to 1,321 s each on 16 vCPUs (AMD EPYC).", "r²SCAN search for lower electronic states in our DFT code, 3 runs (64 to 65 atoms): 602 to 797 s each on 16 vCPUs (AMD EPYC).", "PBEsol stresses of the perfect crystal, for its volume, in our DFT code (8 atoms): 18 s on 8 vCPUs (AMD EPYC).", "PBEsol search for lower electronic states in our DFT code, 3 runs (64 to 65 atoms): 171 to 327 s each on 16 vCPUs (AMD EPYC).", "RPBE stresses of the perfect crystal, for its volume, in our DFT code (8 atoms): 19 s on 8 vCPUs (AMD EPYC).", "RPBE search for lower electronic states in our DFT code, 3 runs (64 to 65 atoms): 200 to 393 s each on 16 vCPUs (AMD EPYC).", "r²SCAN residual resistivity in our DFT code, 11 runs (64 to 217 atoms): 15 to 79 s each on one H100.", "r²SCAN single point on the perfect supercell in our DFT code, 2 runs (64 to 216 atoms): 18 to 170 s each on 16 vCPUs (Intel Xeon).", "r²SCAN single point on the perfect supercell in our DFT code (216 atoms): 10 s on one H100.", "PBEsol residual resistivity in our DFT code, 6 runs (216 to 217 atoms): 22 to 105 s each on one H100.", "PBEsol single point on the perfect supercell in our DFT code (216 atoms): 205 s on 16 vCPUs (Intel Xeon).", "PBEsol single point on the perfect supercell in our DFT code (216 atoms): 46 s on one H100.", "RPBE residual resistivity in our DFT code, 6 runs (216 to 217 atoms): 22 to 85 s each on one H100.", "RPBE single point on the perfect supercell in our DFT code (216 atoms): 93 s on 16 vCPUs (Intel Xeon).", "RPBE single point on the perfect supercell in our DFT code (216 atoms): 13 s on one H100.", "LAK stresses of the perfect crystal, for its volume, in our DFT code (8 atoms): 24 s on 8 vCPUs (AMD EPYC).", "LAK residual resistivity in our DFT code, 6 runs (216 to 217 atoms): 39 to 107 s each on one H100.", "r²SCAN stresses of the perfect crystal, for its volume, in our DFT code (8 atoms): 35 s on 8 vCPUs (AMD EPYC)."]}